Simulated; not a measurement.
{"formula": "Cu(NH3)2CO3", "space_group": "P2_1/c", "property": "band gap", "method": {"name": "HSE06, without phonons or spin–orbit coupling", "program": "dft", "known_error": "In our tests on nine magnetic oxides of copper, HSE06's gap was always wider than the measured one, by 1.4 eV on average."}, "notes": ["Excitations within a partly filled d shell can absorb light far below this gap.", "The remaining notes are on the crystal's structure and ground state.", "r²SCAN binds monovalent Cu in oxides too weakly against divalent Cu and the metal, by about 0.1 eV for each Cu atom in our test against measurement. So it makes Cu₂O unstable against CuO and Cu, though the real one is stable.", "r²SCAN+rVV10 can choose the wrong magnetic order, or give one to a crystal that really has none."], "values": {"band_gap_eV": 3.89, "gap_type": "direct", "valence_top_at": "Γ", "conduction_bottom_at": "Γ", "least_direct_gap_eV": 3.89, "sizes_of_the_largest_moments_within_atomic_spheres_μB": {"Cu": 0.71}}, "structure": {"cell": {"a": 5.595, "b": 10.549, "c": 7.174, "beta": 96.79}, "sites": [["Cu", "4e", 0.1322, 0.0709, 0.187], ["C", "4e", 0.2692, 0.2541, 0.518], ["O", "4e", 0.0621, 0.2432, 0.0836], ["O", "4e", 0.351, 0.1562, 0.4477], ["O", "4e", 0.3853, 0.1388, 0.0345], ["N", "4e", 0.1843, 0.5388, 0.2209], ["N", "4e", 0.264, 0.6008, 0.7347], ["H", "4e", 0.1344, 0.6636, 0.763], ["H", "4e", 0.1802, 0.021, 0.6084], ["H", "4e", 0.2909, 0.0052, 0.8271], ["H", "4e", 0.2754, 0.618, 0.1892], ["H", "4e", 0.3478, 0.6332, 0.6248], ["H", "4e", 0.3902, 0.6014, 0.8503]], "relaxed_in": "r²SCAN+rVV10", "starting_structure": "a calculated one from the Materials Project"}, "ground_state": {"method": "r²SCAN+rVV10", "program": "dft", "energy_above_hull_meV_per_atom": 44, "band_gap_eV": 1.7, "magnetic_order": "antiferromagnetic"}, "run_times": {"this_property": ["HSE06 single point with band energies (52 atoms, 16 k-points, bands at 5 k-points, spin-polarised): 2.8 min on 16 vCPUs (AMD EPYC)."]}}